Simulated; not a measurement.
{"formula": "AgCuIn2S4", "space_group": "I-42m", "property": "point defect", "of": {"defect": "Mg on Cu's site"}, "method": {"name": "HSE06 supercell at one k-point, with the atoms held where r²SCAN left them after a search in PBEsol, and corrected for its size", "program": "VASP 6.6.1, with our DFT code for the band gap and the permittivities, and pydefect 0.10.1 for the correction"}, "notes": ["Charges from +1 to −1 were calculated, in a supercell of 48 atoms whose images lie 10.6 Å apart. There, at one mean-value k-point, away from Γ, VASP relaxed nine defect structures with PBEsol, and then, with r²SCAN, the best at each charge that the defect held. A relaxation stops, often at its first step in the second functional, once it is predicted to gain under 4 meV more in the first or 8 meV in the second, and that gain is counted. One that runs out of steps may have up to 50 meV left. The size correction (after Kumagai and Oba) uses a static permittivity of 9.9 to 11.2 by axis, from our DFT code's perturbation theory with r²SCAN. That functional gives this crystal a direct gap of only 0.31 eV, so the permittivity is a rough one, from a coarse k-mesh that avoids the points of high symmetry.", "Only the nearest neighbours are listed, so longer bonds may be left out.", "A shallow level's depth isn't the hybrid's own, since the model takes its mass and permittivity from the study in r²SCAN.", "The remaining notes are on the crystal's structure and ground state.", "r²SCAN puts Cu's and Ag's filled d levels too high, so such a compound's gap is typically 0.6 to 1.1 eV too narrow, and can close."], "caution": "Some of these results are doubtful; see the notes after them.", "structure": {"cell": {"a": 5.681, "c": 11.296}, "sites": [["Ag", "2a", 0, 0, 0], ["Cu", "2b", 0, 0, 0.5], ["In", "4d", 0, 0.5, 0.25], ["S", "8i", 0.2316, 0.2316, 0.3803]], "relaxed_in": "r²SCAN", "starting_structure": "a calculated one from the Alexandria database"}, "values": {"host_band_gap_eV": 1.08, "stable_charges": [1, 0], "further_charges_may_be_stable": true, "transition_levels": [{"charges": "+1/0", "above_valence_band_eV": 1.07, "below_conduction_band_eV": 0.01, "kind": "shallow donor"}]}, "ground_state": {"method": "r²SCAN", "program": "our DFT code", "energy_above_hull_meV_per_atom": 6, "magnetic_order": "none"}, "notes_on_the_results": {"notes": ["VASP then ran HSE06 on two of the defect's structures and on the perfect cell, with the atoms held. Those are the states that were stable in r²SCAN or might become so, and the hybrid hasn't tested any other charge. The valence-band top is the perfect cell's highest level, moved by r²SCAN's step from its k-point to the true top, and the gap of 1.1 eV is HSE06's by our DFT code.", "As the Fermi level rises through the gap, the defect's charge goes from +1 to 0. (+1/0) is shallow: no deeper state of its electron was found, and a hydrogen-like model with a calculated band mass of 0.12 free-electron masses binds it by roughly 0.014 eV. No negative state was found to be stable in the gap.", "Counting from the valence-band top, the study from r²SCAN's energies, in the same gap, has (+1/0) shallow, about 0.014 eV from the conduction-band bottom by a hydrogen-like model.", "At a charge of +1, it has 4 S at 2.42 Å, where Cu had 4 S at 2.30 Å.", "In HSE06 some of the charge is in a band at a charge of 0, so that state is left out.", "At a charge of −1 the extra electrons spread widely from each of the search's usual starting structures that settled in PBEsol, whose conduction band lies too low. So three distorted starting structures were relaxed again at a k-point where that band lies 0.58 eV higher. The lowest structure that kept those electrons localised wasn't the best at that charge back at the usual k-point. A DX centre isn't ruled out.", "These further numbers aren't settled. A state at a charge of 0 isn't counted, since some of the charge is in a band. If it is counted, then by HSE06's own states, at +1 and 0, (+1/0) lies 0.71 eV inside the conduction band. The energy of so spread an electron depends on the cell. At its one k-point, the perfect crystal's lowest empty level lies 1.00 eV above the conduction-band bottom, and the electron gains up to 0.12 eV by exchange with itself."], "on_the_method": {"known_error": "Twenty donors' levels were 0.13 eV from measured ones on average, but the eight deeper than 0.1 eV were 0.3 off and the worst 1.2."}}, "run_times": {"this_property": ["Our DFT code, r²SCAN single point (8 atoms, 75 k-points): 7 s on 4 vCPUs (AMD EPYC).", "Our DFT code, HSE06 single point (8 atoms, 75 k-points): 29 s on 16 vCPUs (AMD EPYC).", "Our DFT code, r²SCAN single point with band energies (8 atoms, 5×5×5 k-mesh, bands at 4 k-points): 8 s on 4 vCPUs (AMD EPYC).", "Our DFT code, r²SCAN DFPT permittivity and Born charges with their ground state (8 atoms, 75 k-points): 9.4 min on 4 vCPUs (AMD EPYC).", "Our DFT code, r²SCAN DFPT Γ-point phonons with their ground state (8 atoms, 75 k-points): 7.6 min on 16 vCPUs (AMD EPYC).", "pydefect, finite-size charge corrections, 10 runs: 1 to 3 s each on 4 vCPUs, summing to 24 s.", "Its runs, timed or not, include those on the perfect crystal, and the semilocal search for the defect's structures."]}}